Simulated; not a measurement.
{"material": "amorphous Hf₇₅Sc₂₀Si₅ oxynitride with 50% N", "nominal_atomic_percent": {"Hf": 29.76, "N": 30.16, "O": 30.16, "Sc": 7.94, "Si": 1.98}, "how_its_cells_were_made": "The learned potential PET-MAD-S 1.6 cooled 6 melts of about 99 atoms (starting temperature 4300 to 4500 K) at 95 to 300 K/ps, with its pressure corrected to DFT's, to 45% of their starting temperature, and then to 300 K in a few ps. VASP, in r²SCAN+rVV10 without spin, then relaxed each glass's atoms and volume at 0 K. Springs kept the hot anions from pairing. So fast a quench leaves more disorder than a real glass has, and the composition may really crystallise or unmix.", "cell": "Number 2 of 6. One cell's values scatter about the glass's.", "atoms_in_the_cell": {"Hf": 29, "N": 30, "O": 29, "Sc": 8, "Si": 2}, "structure": {"method": "A learned potential's quench, last relaxed in r²SCAN+rVV10 by our DFT code.", "cubic_cell_side_angstrom": 10.866, "positions_angstrom": {"Hf": [[2.49, 9.11, 2.53], [10.6, 5.01, 8.64], [9.05, 6.61, 3.33], [0.63, 7.9, 5.74], [8.89, 0.04, 4.92], [5.81, 10.44, 7.02], [5.22, 1.39, 9.7], [2.47, 1.36, 1.87], [2.98, 10.81, 5.59], [2.4, 4.02, 3.31], [10.09, 2.13, 10.2], [6.26, 8.69, 3.94], [7.88, 3.01, 4.37], [4.41, 4.87, 9.05], [3.87, 6.91, 4.6], [8.43, 8.45, 6.75], [5.49, 9.97, 0.93], [1.78, 4.99, 0.2], [3.72, 7.41, 10.69], [8.27, 2.46, 7.5], [6.62, 7.26, 9.15], [1.97, 2.35, 8.41], [8.37, 10.44, 9.52], [3.38, 8.5, 7.72], [2.67, 10.38, 10.2], [2.21, 5.29, 6.85], [0.54, 2.57, 5.59], [5.28, 1.16, 3.77], [10.37, 0.27, 1.93]], "N": [[2.62, 7.11, 6.22], [0.04, 6.01, 10.27], [1.36, 10.38, 1.33], [6.13, 10.43, 2.76], [0.84, 5.03, 2.32], [3.94, 0.84, 0.52], [6.48, 1.46, 7.94], [1.59, 1.25, 6.65], [9.21, 0.42, 0.37], [9.41, 0.98, 8.5], [1.5, 7.64, 3.78], [7.39, 7.5, 2.64], [5.79, 7.91, 0.3], [1.97, 7.17, 1.08], [3.05, 0.0, 3.55], [4.4, 9.29, 6.02], [7.31, 9.55, 5.49], [4.61, 1.14, 5.75], [7.14, 9.17, 8.27], [10.01, 9.67, 6.26], [3.93, 2.79, 8.64], [2.16, 8.51, 9.49], [6.38, 5.1, 8.86], [6.69, 0.25, 10.7], [9.02, 3.71, 8.95], [4.57, 7.11, 8.72], [3.89, 5.33, 0.11], [6.99, 3.7, 6.07], [9.41, 2.12, 5.68], [4.21, 10.46, 8.71]], "O": [[1.68, 9.43, 6.73], [10.02, 9.19, 9.26], [5.8, 6.88, 5.12], [10.32, 7.33, 2.0], [1.75, 4.3, 5.17], [0.75, 3.66, 7.32], [7.83, 6.66, 7.44], [9.7, 9.99, 3.42], [3.87, 5.33, 3.39], [7.91, 6.58, 10.74], [6.44, 2.69, 2.82], [8.88, 3.19, 0.7], [3.61, 9.19, 0.82], [0.4, 2.01, 1.16], [7.11, 1.17, 4.79], [9.52, 7.28, 5.08], [4.28, 4.81, 6.77], [6.43, 5.29, 1.39], [0.79, 3.43, 9.85], [1.22, 0.79, 9.45], [2.64, 3.4, 1.26], [6.08, 2.95, 0.07], [4.34, 8.27, 3.22], [2.25, 5.17, 8.84], [1.0, 2.38, 3.58], [0.26, 6.33, 7.06], [3.87, 2.55, 3.09], [8.94, 4.59, 3.47], [9.1, 1.74, 2.93]], "Sc": [[10.24, 3.4, 2.29], [7.56, 4.47, 10.42], [5.18, 2.74, 6.84], [6.36, 5.53, 6.64], [7.53, 1.64, 1.27], [0.17, 10.46, 7.85], [0.35, 7.94, 10.55], [4.92, 3.95, 1.52]], "Si": [[6.84, 6.86, 1.15], [0.97, 6.74, 2.38]]}}, "density": {"method": "The volume that VASP's r²SCAN+rVV10 gave after the learned potential's quench.", "known_error": "It was 4% from the measured density (root mean square) in 45 oxide glasses and dense films.", "g_per_cm3": 8.38}, "thermal_conductivity": {"method": "Calculated by the harmonic theory of Allen and Feldman, in r²SCAN+rVV10 without spin, by our plane-wave PAW DFT code. That relaxed the cell's atoms again at its volume, to 0.003 eV/Å, and found its force constants by perturbation theory, at 500 eV and Γ. They were interpolated to 4×4×4 wavevectors, with the long-ranged forces of the Born charges. A mode's diffusivity sums its couplings to the others by the heat flux, and we gave that sum's delta function a Gaussian's standard deviation of 1.2 meV, which is four spacings of the lower half of the modes. The modes have Bose–Einstein statistics, and the structure is frozen at every temperature. Anharmonicity, the long free paths of sound waves, any electrons' heat and a film's interfaces are left out.", "known_error": "It usually reads low, and it failed its check on films. For about 55 bulk oxide glasses at room temperature, it gave a median 0.8 of the measured value, and 0.65 to 1.1 for eight in ten. About a quarter of those were measured as diffusivities, which we multiplied by our own heat capacities. For 19 oxide and nitride films the median was 0.8 too, but that range was 0.5 to 1.6, and it predicted the changes between one laboratory's films no better than assuming none. In–Zn and In–Ga–Zn oxides read 0.45 to 0.75, and no oxide of Hf or Zr could be checked. Other temperatures are nearly unchecked, and the cold values can be much lower still, as Si₃N₄'s was at 100 K.", "cautions": ["Some of these results are doubtful; see the notes after them."], "at_300_k_w_per_m_k": 0.713, "along_x_y_and_z_at_300_k_w_per_m_k": [0.707, 0.687, 0.744], "by_temperature_w_per_m_k": {"100 K": 0.344, "150 K": 0.474, "200 K": 0.578, "250 K": 0.655, "300 K": 0.713, "400 K": 0.785, "500 K": 0.826, "600 K": 0.851}, "notes_on_the_results": {"cautions": ["In this cell, the Bragg reflections are near or over our limit for a glass, so there may be some crystalline order."]}}, "dielectric_response": {"method": "Perturbation theory in r²SCAN+rVV10 by our DFT code, on a shifted 2×2×2 mesh, with the ions' part from the harmonic modes at Γ. One soft mode can dominate that part in a cell.", "known_error": "These weren't themselves checked against measurements. In 356 oxide cells both constants were a median 2% above those of a method in VASP, whose static constant erred by about 25% against measured oxides. That one was 1.6 to 1.8 times too high for five of nine films with much La or Zr, and only 0.4 to 0.6 of the four highest measured constants, those of Nb₂O₅, SrTa₂O₆, LaLuO₃ and a bismuth borate.", "electronic_dielectric_constant": 5.61, "static_dielectric_constant": 20.3, "mean_born_charges_e": {"Hf": 4.63, "N": -3.19, "O": -2.6, "Sc": 3.79, "Si": 3.39}}, "notes_on_the_results": {"remarks": ["1 of the 6 melts showed Bragg peaks at first, and ended amorphous only when cooled again, faster."]}, "run_times": ["r²SCAN+rVV10 relaxation, perturbation theory with a field and Allen–Feldman sums in our DFT code (98 atoms): 931 s on 16 vCPUs (AMD EPYC)."]}